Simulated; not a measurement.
{"formula": "Mg3MoN4", "space_group": "Pmn2_1", "property": "piezoelectric response", "method": {"name": "r²SCAN, from the Berry phases and stresses of strained cells, the Born charges and the vibrations at Γ, at 0 K", "program": "dft", "known_error": "In our tests of r²SCAN on three crystals like wurtzite, d₃₃ was 2 to 20% from the measured one, and a soft crystal's coefficients, or those whose electrons' and atoms' parts largely cancel, can be much further off."}, "notes": ["The coefficients are the independent ones of one domain, in Voigt's notation, with x along a and y in the plane of a and b. e is for a held strain, and d for a free crystal.", "The remaining notes are on the crystal's structure and ground state.", "The gap in r²SCAN is typically 20 to 30% too narrow, by our tests."], "caution": "The crystal's structure or ground state is in some doubt; see the notes after the results.", "structure": {"cell": {"a": 6.727, "b": 5.816, "c": 5.227}, "sites": [["Mg", "2a", 0, 0.1612, 0], ["Mg", "4b", 0.2476, 0.3309, 0.4993], ["Mo", "2a", 0, 0.8293, 0.4905], ["N", "2a", 0, 0.1351, 0.5967], ["N", "2a", 0, 0.8266, 0.1379], ["N", "4b", 0.2306, 0.6774, 0.5974]], "relaxed_in": "r²SCAN", "starting_structure": "a calculated one from the Materials Project"}, "values": {"largest_longitudinal_e_C_per_m2": 1.34, "largest_longitudinal_d_pC_per_N": 15.5, "largest_shear_d_pC_per_N": 17.2, "size_of_hydrostatic_d_pC_per_N": 3.8, "largest_longitudinal_g_mV_m_per_N": 126, "largest_thickness_coupling_k2_percent": 10.7, "largest_shear_thickness_coupling_k2_percent": 12.9, "largest_clamped_film_e31f_C_per_m2": 1.31, "largest_harvesting_figure_GPa": 15.9, "e_C_per_m2": {"e15": 0.17, "e24": 0.27, "e31": 0.51, "e32": 0.44, "e33": -1.34}, "d_pC_per_N": {"d15": 2.4, "d24": 4.0, "d31": 6.2, "d32": 5.5, "d33": -15.5}, "elastic_constants_GPa": {"C11": 224, "C12": 102, "C13": 92.9, "C22": 222, "C23": 92.1, "C33": 157, "C44": 67.2, "C55": 71.3, "C66": 58.2}}, "ground_state": {"method": "r²SCAN", "program": "dft", "energy_above_hull_meV_per_atom": 0, "magnetic_order": "none"}, "notes_on_the_results": {"notes": ["The longitudinal e is largest in size along c, at −1.34 C/m². Of that, +0.74 comes from the electrons with the atoms held, and −2.08 from the atoms' shifts.", "A plate's most nearly longitudinal thickness vibration has a coupling k² of up to 10.7%, with the plate's normal along c. Along it, the static permittivity with the cell held is 10.9, and the stiffness against stretching is 157 GPa. A shear thickness vibration's k² is up to 12.9%, with the normal along (x, y, z) = (0.54, 0.00, 0.84).", "In a film that its substrate holds in the plane, the transverse coefficient e₃₁,f, which is the charge on its faces for a stretch in the plane, is up to 1.31 C/m² in size, with the film's normal along c. The harvesting figure e₃₁,f²/ε is up to 15.9 GPa, with the normal along c, where the film's relative permittivity is 12.2.", "In size, the largest longitudinal d is 15.5 pC/N, along c. The largest voltage coefficient g of a plate with electrodes on its faces, which is d over the free crystal's permittivity, both along its normal, is 126 mV m/N, along c. The largest shear coefficient of any cut is 17.2 pC/N in size, with the field along (x, y, z) = (0.56, 0.00, 0.83), and the shear in a plane that contains the field. The hydrostatic coefficient, which is the polarisation that an equal pressure on all sides gives, is 3.8 pC/N in size. For a field along the polar axis, in whichever sense gives the larger result, the least of the three principal strain coefficients is −6.2 pC/N.", "The remaining notes are on the crystal's structure and ground state.", "Learned potentials relaxed some other structures of this formula and put them higher, and DFT didn't calculate them, so one may still be lower."]}, "run_times": {"this_property": ["r²SCAN DFPT Γ-point phonons, permittivity and Born charges with their ground state (16 atoms, 48 k-points, 192-point k-mesh for the field's response in a reduced basis): 3.6 min on 16 vCPUs (AMD EPYC).", "r²SCAN single point with Berry-phase polarisation, 7 runs (16 atoms, 100 k-points): 45 to 63 s each on 4 vCPUs (Intel Xeon), summing to 6.6 min.", "Together these used 84 vCPU-minutes."]}}